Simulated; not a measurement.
{"formula": "Y2AuAl2", "space_group": "C2/m", "property": "Mössbauer parameters", "of": {"nucleus": "197Au"}, "method": {"name": "r²SCAN", "program": "dft", "known_error": "Those of linear gold(I) were 11 to 38% too small, and those of square-planar gold(III) up to 1.9 mm/s off, most of all where the measured one is near zero."}, "notes": ["Spin–orbit coupling is left out, which can move the gradients at and beside Au. In our tests it moved some heavy elements' by next to nothing, and Bi's in Bi₂Se₃ by over half.", "The line was fitted to shifts from −1.47 to +2.45 mm/s, so one outside that range may be further off."], "structure": {"cell": {"a": 10.73, "b": 4.466, "c": 10.667, "beta": 117.58}, "sites": [["Y", "4i", 0.0069, 0, 0.3279], ["Y", "4i", 0.1851, 0, 0.1079], ["Au", "4i", 0.2732, 0, 0.6593], ["Al", "4i", 0.3545, 0, 0.4447], ["Al", "4i", 0.481, 0, 0.1146]], "relaxed_in": "r²SCAN", "starting_structure": "a calculated one from the Alexandria database"}, "values": {"sites": {"Au": {"isomer_shift_mm_per_s": null, "quadrupole_splitting_mm_per_s": 1.93, "Vzz_1e21_V_per_m2": 18.2, "asymmetry": 0.1, "Vzz_axis": "towards a neighbouring Al"}}}, "ground_state": {"method": "r²SCAN", "program": "dft", "energy_above_hull_meV_per_atom": 24, "magnetic_order": "none"}, "notes_on_the_results": {"notes": ["The parameters are for atoms at rest. Velocities are for the γ ray of 77.3 keV. The splitting has the sign of eQVzz, for the ground level's tabulated quadrupole moment Q of +547 mb (Stone, IAEA, INDC(NDS)-0833, 2021).", "At Au the isomer shift comes out as +4.90 mm/s.", "By Löwdin's projections in the DFT code, Au's d orbitals hold 9.52 electrons, and dxy + dx²−y² − (dxz + dyz)/2 − dz² is −0.03, with z along the axis of Vzz. These counts move charge from anions to cations, so they compare only between sites with like neighbours, and to about 0.03 electron. A positive imbalance makes Vzz more positive, but uneven p orbitals, which aren't counted, often outweigh it.", "The isomer shift is against a source in Pt, from the density at the nucleus by a straight line that is fitted to the measured shifts of 12 sites. It misses those by nearly a fifth of their range, so the shift isn't given as a value."]}, "run_times": {"this_property": ["r²SCAN single point with electric field gradients (10 atoms, 1,920 k-points): 46 s on 16 vCPUs (Intel Xeon).", "r²SCAN single point with electric field gradients on a coarser k-mesh as a check (10 atoms, 960 k-points): 90 s on 4 vCPUs (Intel Xeon).", "r²SCAN single point (10 atoms, 450 k-points): 11 s on 16 vCPUs (AMD EPYC).", "Together these used 21 vCPU-minutes."]}}